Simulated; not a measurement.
{"formula": "CaIrZnGe", "space_group": "R3m", "property": "electric field gradients and quadrupole couplings", "method": {"name": "r²SCAN", "program": "dft", "known_error": "These runs use's own PAW data, which differ from the ground state's."}, "notes": ["The gradients are for atoms at rest. Vzz is the tensor's principal value of largest size. A coupling is the size of eQVzz/h, for the isotope's tabulated quadrupole moment Q (Stone, IAEA, INDC(NDS)-0833, 2021).", "Spin–orbit coupling is left out, which can move the gradients at and beside Ir. In our tests it moved some heavy elements' by next to nothing, and Bi's in Bi₂Se₃ by over half."], "caution": "Some of these results are doubtful; see the notes after them.", "values": {"sites": {"Ca": {"Vzz_1e21_V_per_m2": -2.85, "asymmetry": 0.0, "isotope": "43Ca", "quadrupole_coupling_size_MHz": 2.81, "highest_NQR_line_MHz": 0.603}, "Ir": {"Vzz_1e21_V_per_m2": 21.2, "asymmetry": 0.0, "Vzz_axis": "along c", "isotope": "191Ir", "quadrupole_coupling_size_MHz": 419, "highest_NQR_line_MHz": 209}, "Zn": {"Vzz_1e21_V_per_m2": 8.73, "asymmetry": 0.0, "isotope": "67Zn", "quadrupole_coupling_size_MHz": 25.8, "highest_NQR_line_MHz": 7.73}, "Ge": {"Vzz_1e21_V_per_m2": 15.2, "asymmetry": 0.0, "isotope": "73Ge", "quadrupole_coupling_size_MHz": 71.9, "highest_NQR_line_MHz": 12.0}}}, "structure": {"cell": {"a": 4.248, "c": 15.502}, "sites": [["Ca", "3a", 0, 0, 0], ["Ir", "3a", 0, 0, 0.1913], ["Zn", "3a", 0, 0, 0.8001], ["Ge", "3a", 0, 0, 0.5453]], "relaxed_in": "r²SCAN", "starting_structure": "a calculated one from the Alexandria database"}, "ground_state": {"method": "r²SCAN", "program": "dft", "energy_above_hull_meV_per_atom": 114, "magnetic_order": "none"}, "notes_on_the_results": {"notes": ["By Löwdin's projections in the DFT code, Ir's d orbitals hold 8.32 electrons, and dxy + dx²−y² − (dxz + dyz)/2 − dz² is −0.13, with z along the axis of Vzz. These counts move charge from anions to cations, so they compare only between sites with like neighbours, and to about 0.03 electron. A positive imbalance makes Vzz more positive, but uneven p orbitals, which aren't counted, often outweigh it.", "The gradient at Ir is less sure than the known error says.", "At Ca, Zn and Ge, a coarser mesh of k-points may change the gradient by up to a quarter, or by 0.04 × 10²¹ V/m² where it is small."]}, "run_times": {"this_property": ["r²SCAN single point with electric field gradients (4 atoms, 16,000 k-points): 2.1 min on 4 vCPUs (Intel Xeon).", "r²SCAN single point with electric field gradients on a coarser k-mesh as a check (4 atoms, 5,292 k-points): 71 s on 4 vCPUs (Intel Xeon).", "r²SCAN single point (4 atoms, 2,560 k-points): 22 s on 4 vCPUs (AMD EPYC).", "Together these used 15 vCPU-minutes."]}}